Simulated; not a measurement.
{"formula": "Li3TaO4", "space_group": "P2/c", "property": "large polarons", "method": {"name": "r²SCAN, by Fröhlich's model and Feynman's solution of it, from the band masses, the Born charges and the vibrations at Γ", "program": "dft", "known_error": "In our tests on six simple semiconductors and halides, the electrons' coupling lay within 20% of the value that follows from measurements in five (listed by Devreese, arXiv:cond-mat/0004497) and was half of it in CuCl (whose measured phonon we took from memory), and holes, edges of d or f bands and compounds of Pb, Bi or Po weren't tested."}, "notes": ["Spin–orbit coupling is left out. Where an edge is made of the levels of Ta, other than s levels, it can change that carrier's mass severalfold, and the other values change with the mass.", "Masses are in electron masses, at the polar phonons' energy from each band edge, and α is the Fröhlich coupling. The model leaves out short-range forces, which can trap a carrier whatever its α.", "Here k is in the reciprocal vectors of the cell that is given.", "The remaining notes are on the crystal's structure and ground state.", "In a wide-gap oxide of Ti, V, Nb, Ta, Mo or W, the gap in r²SCAN is typically 0 to 15% below the measured edge of absorption, by our tests."], "values": {"electron_frohlich_coupling": 6.2, "electron_polaron_binding_meV": null, "electron_polaron_mass_m_e": null, "hole_frohlich_coupling": 5.71, "hole_polaron_binding_meV": null, "hole_polaron_mass_m_e": null, "mean_longitudinal_polar_phonon_meV": 81}, "structure": {"cell": {"a": 6.007, "b": 5.983, "c": 12.771, "beta": 103.52}, "sites": [["Li", "2e", 0, 0.109, 0.25], ["Li", "2e", 0, 0.6668, 0.25], ["Li", "2f", 0.5, 0.6199, 0.25], ["Li", "4g", 0.1249, 0.1253, 0.5828], ["Li", "4g", 0.1739, 0.3767, 0.0915], ["Li", "4g", 0.3248, 0.125, 0.9245], ["Ta", "2f", 0.5, 0.0903, 0.25], ["Ta", "4g", 0.3008, 0.3773, 0.4164], ["O", "4g", 0.0928, 0.386, 0.9119], ["O", "4g", 0.0964, 0.1393, 0.4207], ["O", "4g", 0.2595, 0.1136, 0.7451], ["O", "4g", 0.2711, 0.3612, 0.2583], ["O", "4g", 0.4291, 0.3878, 0.5746], ["O", "4g", 0.4352, 0.1413, 0.0919]], "relaxed_in": "r²SCAN", "starting_structure": "a calculated one from the Materials Project"}, "ground_state": {"method": "r²SCAN", "program": "dft", "energy_above_hull_meV_per_atom": 0, "magnetic_order": "none"}, "notes_on_the_results": {"notes": ["ε∞ is 3.57 and ε₀ is 17.4, and 1/ε∞ − 1/ε₀, as a mean over directions, is 0.223. The longitudinal polar modes that screen most lie between 53 and 102 meV.", "Electrons, at a point near k = (0.14, 0.14, 0.37): the conductivity mass is 4.3, and α uses ⟨√m⟩² = 4.5. Summed over the polar modes, α is 6.20, and with a mean phonon of 81 meV the length √(ħ/2mω) is 3.2 Å. The polaron is bound by 565 meV, and its mass is 41. With the band's anisotropy, the coupling adds to the polaron's mass, to first order, as α = 6.99 would in a round band. By direction and band, the masses run from about 2.1 to 12 or more, so one mass stands for them only roughly. The polaron's binding and mass count as no value, since so strongly coupled a carrier may well trap itself and hop, which a large polaron's model doesn't describe.", "Holes, at a point near k = (0.42, 0, −0.08): the conductivity mass is 4.6, and α uses ⟨√m⟩² = 3.8. Summed over the polar modes, α is 5.71, and with a mean phonon of 81 meV the length √(ħ/2mω) is 3.5 Å. The polaron is bound by 513 meV, and its mass is 41. With the band's anisotropy, the coupling adds to the polaron's mass, to first order, as α = 7.39 would in a round band. By direction and band, the masses run from about 1.2 to 12 or more, so one mass stands for them only roughly. The polaron's binding and mass count as no value, since so strongly coupled a carrier may well trap itself and hop, which a large polaron's model doesn't describe. Many carriers would lie further from the edge than the band was followed, so the conductivity mass and the polaron's mass are rough. Another valley at the zone-boundary point k = (0, 0.5, 0), 0.06 eV further from the gap, is left out.", "Each band within 0.12 eV of an edge is calculated out to 0.4 Å⁻¹ from it, and interpolated smoothly between the calculated directions. The conductivity mass is from the carriers' mean squared speed in those bands, by Boltzmann's weights. Their kT is set to two fifths of the phonons' energy, so that a parabolic band's current would be carried at that energy.", "For the coupling and the range of masses, a band is taken as a parabola in each direction, which understates α and the polaron's mass where it flattens further out. Where it doesn't reach the phonons' energy, the parabola is fitted where it comes nearest to that, and is rough. In the coupling, a split-off band counts by its Boltzmann factor at 300 K, or is left out if it's over 0.04 eV away and flat in some direction. A polaron's mass is the conductivity mass times the factor that Feynman's whole solution gives for the ellipsoid that best fits its band."]}, "run_times": {"this_property": ["r²SCAN DFPT Γ-point phonons, permittivity and Born charges with their ground state (48 atoms, 24 k-points, further k-points of its own for the field's response): 2.4 min on 16 vCPUs (AMD EPYC).", "r²SCAN single point with band energies, 6 runs (48 atoms, 24 k-points): from 9 s (bands at 1 k-point) to 76 s (bands at 393 k-points) on 16 vCPUs (AMD EPYC), summing to 2.8 min.", "Together these used 82 vCPU-minutes."]}}